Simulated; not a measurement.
{"formula": "BaSiO3", "space_group": "C2/c", "property": "relaxed structure and formation energy", "method": {"name": "r²SCAN", "program": "dft", "known_error": "On oxides and halides in our tests, it missed measured formation enthalpies by 0.07 eV per atom and volumes by 1% on average. Its competing phases and elements may have used any of our builds. Put on one zero, their energies agreed within 0.13 meV per atom in nine of ten, but about one magnetic run in fifty ended in another state."}, "notes": ["A learned potential took the relaxation's first steps, and DFT finished it. No distortion of lower symmetry was looked for, except any that an order of spins or orbitals brings, so the crystal may be unstable against one.", "The hull is built from a list of measured and predicted phases of these elements, in the same method. Most of those were relaxed by a learned potential and then loosely by DFT, which in a few left the potential's cell as it was.", "A label such as Ba1 counts that element's sites, in the structure's order.", "The formation energy is relative to bcc Ba, diamond Si and O₂ molecules.", "The gap in r²SCAN is typically 20 to 30% too narrow, by our tests."], "structure": {"cell": {"a": 7.499, "b": 13.004, "c": 21.064, "beta": 90.51}, "sites": [["Ba", "4a", 0, 0, 0], ["Ba", "4e", 0, 0.0074, 0.25], ["Ba", "4e", 0, 0.3308, 0.25], ["Ba", "4e", 0, 0.6567, 0.25], ["Ba", "8f", 0.0136, 0.3371, 0.5004], ["Si", "8f", 0.0734, 0.1682, 0.6267], ["Si", "8f", 0.2139, 0.2122, 0.1233], ["Si", "8f", 0.2143, 0.4511, 0.125], ["O", "8f", 0.0646, 0.0666, 0.874], ["O", "8f", 0.0646, 0.2697, 0.8749], ["O", "8f", 0.1304, 0.3319, 0.124], ["O", "8f", 0.1618, 0.1607, 0.1896], ["O", "8f", 0.1631, 0.1619, 0.0565], ["O", "8f", 0.1621, 0.4981, 0.6912], ["O", "8f", 0.1639, 0.4967, 0.5586], ["O", "8f", 0.1761, 0.1673, 0.5605], ["O", "8f", 0.175, 0.1689, 0.6936]], "relaxed_in": "r²SCAN", "before_relaxation": {"source": "a calculated one from the Alexandria database", "space_group": "C2/c", "cell": {"a": 7.596, "b": 13.174, "c": 21.252, "beta": 90.47}, "sites": [["Ba", "4a", 0, 0, 0], ["Ba", "4e", 0, 0.0077, 0.25], ["Ba", "4e", 0, 0.3311, 0.25], ["Ba", "4e", 0, 0.6561, 0.25], ["Ba", "8f", 0.0141, 0.3375, 0.5004], ["Si", "8f", 0.0726, 0.1681, 0.6266], ["Si", "8f", 0.2141, 0.2126, 0.1235], ["Si", "8f", 0.2147, 0.4509, 0.125], ["O", "8f", 0.0646, 0.0666, 0.874], ["O", "8f", 0.0647, 0.2696, 0.875], ["O", "8f", 0.1304, 0.332, 0.124], ["O", "8f", 0.1625, 0.1614, 0.1899], ["O", "8f", 0.1632, 0.162, 0.0568], ["O", "8f", 0.1627, 0.4985, 0.6914], ["O", "8f", 0.1643, 0.4971, 0.5585], ["O", "8f", 0.1747, 0.1673, 0.5602], ["O", "8f", 0.1747, 0.1689, 0.6933]]}}, "values": {"formation_energy_eV_per_atom": -3.243, "energy_above_hull_meV_per_atom": 0, "cohesive_energy_eV_per_atom": 6.29, "band_gap_eV": 5.2, "gap_is_direct": false, "least_direct_gap_eV": 5.21, "density_g_per_cm3": 4.14, "volume_Å3_per_atom": 17.12, "magnetic_order": "none", "dimensions_of_bonding": 3, "is_polar": false, "nearest_neighbours_Å": {"Si–O": 1.59, "Ba–O": 2.66}, "neighbours": {"Ba1, Ba2, Ba3, Ba4 and Ba5": "8 O at 2.66 to 2.90 Å", "Si1, Si2 and Si3": "4 O at 1.59 to 1.68 Å [SiO₄ tetrahedron, angles 104 to 123°]", "O1, O2 and O3": "2 Si at 1.67 to 1.68 Å (136° apart) and 2 Ba at 2.82 to 2.84 Å", "O4, O5, O6, O7, O8 and O9": "1 Si at 1.59 to 1.60 Å and 3 Ba at 2.66 to 2.90 Å"}, "shortest_distances_of_other_pairs_Å": {"Si–Si": 3.11, "Ba–Si": 3.46}, "lowest_mixture_of_other_formulas": [{"formula": "Ba2Si3O8", "space_group": "P2_1/c", "share_of_atoms": 0.65, "formation_energy_eV_per_atom": -3.201, "structure_is_from": "the Materials Project"}, {"formula": "Ba2SiO4", "space_group": "Pnma", "share_of_atoms": 0.35, "formation_energy_eV_per_atom": -3.263, "structure_is_from": "the Materials Project"}], "energy_above_that_mixture_meV_per_atom": -20}, "measured": ["Measured on BaSiO3 (monoclinic): density 4.4 g/cm³.", "Measured on BaSiO3 (P212121): density 4.4 g/cm³.", "Measured on BaSiO3 (P212121): density 4.4 g/cm³ (given as specific gravity).", "Measured on BaSiO3 (orthorhombic, P212121): formation enthalpy -1608 kJ/mol.", "Measured on BaSiO3 (P212121): formation enthalpy -1623.6 kJ/mol (298 K)."], "notes_on_the_results": {"notes": ["Its formula gives only the ratio of its atoms. Judged by their distances, some form Si3O9 groups.", "Through its 8 O, each Ba shares edges with 6 Ba and 4 Si, and corners with 2 Ba and 2 Si. Through its 4 O, each Si shares edges with 4 Ba, and corners with 2 Ba and 2 Si (Si–O–Si 136°).", "Another structure of this formula, one from the Materials Project in space group P2_12_12_1, lies 15 meV per atom above the crystal.", "No moments survive from a start with parallel spins.", "The band gap is indirect, from the zone-boundary point k = (0, 1, 0) to Γ. The least direct gap lies at Γ. Here k is in the reciprocal axes of the conventional cell."]}, "run_times": {"relaxation_and_ground_state": ["The learned potential PET-MAD, first guess at the structure, which DFT may not use (60 atoms): 24 s on 4 vCPUs (AMD EPYC).", "r²SCAN single point, 2 runs (60 atoms): 18 s (9 k-points, spin-polarised) and 30 s (48 k-points) on 16 vCPUs (AMD EPYC).", "r²SCAN relaxation (60 atoms, 9 k-points, 4 steps): 13 s on 16 vCPUs (AMD EPYC).", "r²SCAN single point with band energies, 2 runs (60 atoms, 9 k-points): 18 s (bands at 18 k-points) and 29 s (bands at 33 k-points) on 16 vCPUs (AMD EPYC).", "Together these used 30 vCPU-minutes."]}}